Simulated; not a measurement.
{"formula": "CaIrSi3", "space_group": "I4mm", "property": "electron–phonon coupling and superconductivity", "method": {"name": "Harmonic phonons and their coupling to the electrons by linear response in r²SCAN, without spin–orbit coupling, and then the isotropic Eliashberg equations, with an assumed μ* of 0.13, the conventional value (arXiv:cond-mat/9604124), which we take at the phonons' root mean square energy", "program": "dft", "known_error": "In our tests on 39 superconductors it gave 0.3 to 5.5 times the measured transition temperature, and typically 1.3 times, on 20 its λ was typically 1.5 times the value inferred from experiment, and a few metals that hardly superconduct, or don't, got transitions of up to 12 K."}, "notes": ["The mesh of phonons stands for a supercell 12 Å wide. The electrons' smearing of 0.4 eV, with which the phonons were calculated, can hide a weak charge-density wave. For the sums over the Fermi surface, the phonons and their coupling were interpolated onto a much denser mesh.", "Spin–orbit coupling is left out, which may matter with Ir.", "Our own script gets the gap at 0 K, which is Δ and not 2Δ, from the isotropic transition by Mitrović's fit, the coherence length from that gap, and the penetration depth from λ and the plasma energy, as means over directions for a crystal without defects."], "values": {"electron_phonon_coupling_lambda": 0.62, "lambda_by_the_element_that_moves": {"Ca": 0.12, "Ir": 0.17, "Si": 0.33}, "three_lowest_branches_share_of_lambda_percent": 33, "most_strongly_coupled_share_of_the_zone_that_gives_half_of_lambda_percent": 44, "superconducting_temperature_K": 3.6, "superconducting_temperature_at_other_mu_star_K": {"0.10": 5.2, "0.16": 2.3}, "superconducting_temperature_anisotropic_K": 3.9, "superconducting_temperature_by_mcmillans_formula_K": 4.1, "superconducting_temperature_by_allen_and_dynes_formula_K": 4.2, "superconducting_gap_meV": 0.55, "gap_spread_percent": 44, "london_penetration_depth_nm": 56, "coherence_length_nm": 140, "sommerfeld_coefficient_with_phonon_enhancement_mJ_per_K2_per_mol_of_formula_units": 7.0, "states_of_both_spins_at_fermi_level_per_eV_per_atom": 0.37, "plasma_energy_eV": 4.5, "root_mean_square_fermi_speed_1e6_m_per_s": 0.6, "coupling_weighted_logarithmic_mean_phonon_energy_meV": 20, "coupling_weighted_root_mean_square_phonon_energy_meV": 26, "lambda_times_mean_square_phonon_energy_meV2": 410, "phonon_energy_below_which_half_of_lambda_lies_meV": 20, "highest_phonon_energy_meV": 54}, "measured": ["The measured electron–phonon coupling is 0.56, by McMillan's formula, from the critical temperature, on single crystals (Eguchi et al., arXiv:1208.4226, 2012).", "The measured superconducting critical temperature is 3.6 K, from the specific heat's onset, on a multiphase polycrystal (Eguchi et al., arXiv:1006.4807, 2010).", "The measured Sommerfeld coefficient is 6.6 mJ/K² per mole of formula units, from 0.35 to 5 K, by heat capacity, on single crystals (Eguchi et al., arXiv:1208.4226, 2012).", "The coupling isn't measured directly. It is fitted to a tunnelling spectrum, or worked out from the critical temperature with an assumed Coulomb repulsion.", "A measured coefficient includes the enhancement of the electrons' mass by phonons and by spin fluctuations.", "Measured: Sommerfeld coefficient 1.32 mJ/(K² mol of atoms) (from 0.35 to 5 K, by heat capacity, on single crystals).", "Measured: electron–phonon coupling constant 0.56 (noncentrosymmetric tetragonal, CeIrSi3 structure type, single crystal, by McMillan's formula, specific heat with McMillan inversion)."], "structure": {"cell": {"a": 4.184, "c": 9.884}, "sites": [["Ca", "2a", 0, 0, 0], ["Ir", "2a", 0, 0, 0.3523], ["Si", "2a", 0, 0, 0.5901], ["Si", "4b", 0, 0.5, 0.2405]], "relaxed_in": "r²SCAN", "starting_structure": "a calculated one from the Materials Project"}, "ground_state": {"method": "r²SCAN", "program": "dft", "energy_above_hull_meV_per_atom": 0, "magnetic_order": "none"}, "notes_on_the_results": {"notes": ["The anisotropic transition temperature is from equations that let the gap vary over the Fermi surface, and follow the density of states away from the Fermi level. At a quarter of that temperature, the middle 90% of the states at the Fermi level have gaps of 0.48 to 0.73 meV, a spread of 44% of their mean.", "With an eighth of the points on the mesh for the Fermi surface, λ comes out within 1%, and the transition within 0.1 K. The full mesh's density of states is within 3% of the converged one. There were 2 runs, in which the phonons' mesh, the k-points and the Fermi surface's mesh stood for supercells of the following widths. At 12, 36 and 95 Å, the Fermi surface wasn't well resolved, and λ was 0.62. The run at 12, 36 and 142 Å gave this result. The phonons' own mesh wasn't refined. At q = (0.5, 0, 0.5) in the reciprocal axes of the cell that is given, where a distortion would double the primitive cell, the phonons are merely interpolated, so an instability there could be missed."]}, "run_times": {"this_property": ["r²SCAN single point, 2 runs (5 atoms): 7 s (128 k-points) and 13 s (1,125 k-points) on 4 vCPUs (AMD EPYC).", "r²SCAN relaxation (5 atoms, 512 k-points, 5 steps): 19 s on 4 vCPUs (AMD EPYC).", "r²SCAN relaxation (5 atoms, 1,125 k-points, 5 steps): 8 s on 16 vCPUs (AMD EPYC).", "r²SCAN DFPT electron–phonon coupling with its ground state, Boltzmann resistivity and Eliashberg equations (5 atoms, 432 k-points, 16-point q-mesh, 8,192-point fine k- and q-mesh): 40 min on 16 vCPUs (AMD EPYC).", "r²SCAN DFPT electron–phonon coupling with its ground state, Boltzmann resistivity and Eliashberg equations (5 atoms, 432 k-points, 16-point q-mesh, 27,648-point fine k- and q-mesh): 37 min on 60 vCPUs (Intel Xeon).", "Together these used 47 vCPU-hours.", "Of these, the runs added for the Boltzmann equation for a metal (methods run: r²SCAN, r²SCAN DFPT) used 11 vCPU-hours.", "Of these, the runs added for Eliashberg theory (methods run: r²SCAN DFPT) used 37 vCPU-hours.", "A calculation may also rest on runs that weren't added for it."]}}